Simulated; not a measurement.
{"formula": "Cu2TiS3", "space_group": "C2/m", "property": "lattice thermal conductivity", "of": {"temperature_K": 300}, "method": {"name": "the phonons' Boltzmann equation with three-phonon, four-phonon and isotope scattering, and wave-like tunnelling between branches, on forces from r²SCAN", "program": "The DFT code, phono3py 4.13 and FourPhonon 1.3, with our own scripts for the force constants", "known_error": "In our tests near 300 K, some in PBEsol, crystals that were too anharmonic for this method or had imaginary modes came out at 0.3 to 4 times the measured value."}, "notes": ["The crystal is taken as perfectly ordered, and any mixing of its elements on one kind of site, as in a solid solution, would usually lower the conductivity, and greatly if their masses differ widely.", "An element's sites are numbered in the order in which the structure lists them.", "Wavevectors q are in the reciprocal axes of the conventional cell.", "The remaining notes are on the crystal's structure and ground state.", "r²SCAN puts Cu's and Ag's filled d levels too high, so such a compound's gap is typically 0.6 to 1.1 eV too narrow, and can close."], "caution": "Some of these results are doubtful; see the notes after them.", "structure": {"cell": {"a": 17.871, "b": 3.605, "c": 6.39, "beta": 93.38}, "sites": [["Cu", "4i", 0.0383, 0, 0.1761], ["Cu", "4i", 0.2952, 0, 0.5455], ["Ti", "4i", 0.3513, 0, 0.946], ["S", "4i", 0.0917, 0, 0.8541], ["S", "4i", 0.2424, 0, 0.2132], ["S", "4i", 0.4179, 0, 0.6464]], "relaxed_in": "r²SCAN", "starting_structure": "a calculated one from the Alexandria database"}, "values": {"conductivity_W_per_m_K": null}, "ground_state": {"method": "r²SCAN", "program": "dft", "energy_above_hull_meV_per_atom": 20, "magnetic_order": "none"}, "notes_on_the_results": {"notes": ["The conductivity isn't settled, since at 300 K the calculated widths of its phonons are on average 9.0% of their frequencies, and we trust this perturbation theory only up to 8%. The fitted force constants give no imaginary phonon.", "The solution itself came to 1.06 W/(m K), as a mean over directions. That and the figures below may be far off, and count as no values. In our tests, crystals that were too anharmonic mostly came out at 0.4 to 0.9 times their measured conductivities, but CuI at 4 times. The force constants were fitted to the forces in 118 randomly displaced supercells, with Born charges found by perturbation theory with r²SCAN.", "By direction, the solution came to 0.93 W/(m K) along a, 1.46 along b and 0.77 along c, and its principal values are 0.62, 1.11 and 1.46. The lowest lies 34° from c.", "The heat capacity is 2.18 MJ/(m³ K). In displacements as large as classical thermal motion's, the cubic forces are 21% of the harmonic ones. The strongest bonds set that figure, which says little of a loosely held atom. Over all the modes, most of which carry little heat, the phonons' widths are on average 9.0% of their frequencies. Four-phonon collisions make 26% of the scattering of those that carry the heat.", "Half of the heat is carried by phonons below 58 cm⁻¹, and nine tenths below 182, in a spectrum that reaches 407. Half is carried by free paths of over 6.6 nm, in modes that hold 1.1% of the heat capacity. Half is carried by phonons that are faster than 2.2 km/s, and half by those that live longer than 3.1 ps. These medians follow whichever modes still carry the heat, so more scattering can raise them. Those figures are of the mean over directions. In the worst one, half of the heat is carried by modes that hold 0.12% of the heat capacity, and the carriers' velocities have a median component that way of 1.6 km/s, and their lifetimes a median of 8.1 ps. In the best, those are 2.0%, 1.6 km/s and 1.9 ps.", "By frequency, in steps of 50 cm⁻¹ from zero, the shares of the heat are 41, 34, 10, 7, 2 and 2%, with 3% above 300. By branch, counted from the lowest at each wavevector, the first 6 carry 9, 23, 19, 9, 4 and 3%, and the other 30 together 33%.", "These are the 8 modes with the largest shares of the heat on this mesh of 810 wavevectors, each with its number of equivalent wavevectors, its frequency, speed and lifetime, and their joint share: branch 3 at q = (0, 0, 1/9), ×2, 27 cm⁻¹, 5.0 km/s, 19 ps, 4.9%; branch 2 at q = (0, 1/15, 0), ×2, 15 cm⁻¹, 2.5 km/s, 57 ps, 3.9%; branch 3 at q = (1/3, 0, 0), ×2, 36 cm⁻¹, 5.7 km/s, 8.1 ps, 3.0%; branch 2 at q = (1/3, 0, 0), ×2, 17 cm⁻¹, 2.6 km/s, 36 ps, 2.9%; branch 1 at q = (1/3, 0, 0), ×2, 14 cm⁻¹, 2.2 km/s, 50 ps, 2.6%; branch 2 at q = (0, 0, 1/9), ×2, 15 cm⁻¹, 2.6 km/s, 32 ps, 2.2%; branch 4 at q = (1/3, 1/15, 1/9), ×4, 59 cm⁻¹, 5.0 km/s, 4.8 ps, 2.0%; branch 3 at q = (1/3, 0, −1/9), ×2, 35 cm⁻¹, 4.2 km/s, 9.9 ps, 1.7%. The modes nearest Γ also stand for the longer waves that the mesh misses, so their shares, and those of the lowest frequencies, depend on the mesh. The four-phonon rates are sampled at random, so the lifetime and share of a mode that is scattered mostly that way can be far off.", "It would be 47% higher without four-phonon scattering, the same with one isotope of each element, and 1% lower by relaxation times, which treat every collision as resisting the flow. Tunnelling between modes gives 20% of it, or 0.21 W/(m K), which is left out of the shares of the heat above. Our own correction for the longest sound waves, which phono3py's mesh samples poorly, gives 10% of the conductivity. In grains of 100 nm, whose walls scatter every phonon, it is 0.91 W/(m K), or 86% as much. That includes 0.21 W/(m K) of tunnelling, which was calculated again with the walls' scattering added to the modes' widths. Of the heat in those grains, tunnelling aside, half is carried below 67 cm⁻¹ and nine tenths below 197, and the lowest three branches carry 43%. With tunnelling, the conductivity within such a grain is 0.75 W/(m K) along a, 1.33 along b and 0.63 along c. Tunnelling isn't calculated again for the mean values without four-phonon scattering and with one isotope of each element, but is held at 0.21 W/(m K).", "By the fitted force constants, the lowest optical mode at Γ is 40 cm⁻¹, moving the atoms mostly along b, with 85% of its kinetic energy on Cu (74% on Cu2 and 12% on Cu1); and the lowest mode of the waves that double the cell, at the zone-boundary point q = (1, 0, 0), is 30 cm⁻¹, moving the atoms mostly along b, with 80% of its kinetic energy on Cu (73% on Cu2) and 16% on S. Under 40 cm⁻¹ the fit can be off by tens of cm⁻¹, and can hide a weak instability. A mode can be low because its atoms are heavy, so these shares needn't show which atom is held most loosely.", "At 300 K its phonons are strongly damped. Heat then also shifts their frequencies, which is left out, and can change the value by a third or more.", "A separate calculation of its harmonic spectrum, by frozen waves, found no imaginary mode at its own wavevectors."]}, "run_times": {"this_property": ["Drawing of randomly displaced supercells: 2 s on 4 vCPUs (AMD EPYC).", "r²SCAN single point, 122 runs: from 13 s (36 atoms, 36 k-points) to 64 s (60 atoms, 24 k-points) on 16 vCPUs, summing to 53 min.", "r²SCAN DFPT permittivity and Born charges with their ground state (12 atoms, 200 k-points, 720-point k-mesh for the density and further k-points of its own for the field's response): 3.3 min on 16 vCPUs (AMD EPYC).", "phono3py and FourPhonon, phonon Boltzmann transport with three-phonon scattering and randomly sampled four-phonon processes, after a fit of force constants to given forces (12 atoms, 810 three-phonon q-points): 7.4 min on 16 vCPUs (AMD EPYC).", "Together these used 17 vCPU-hours."]}}